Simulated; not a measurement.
{"material": "PdGa₅ on AlN(0001)", "family": "contacts to nitride semiconductors", "design": {"semiconductor": "AlN", "face": "(0001)", "contact": "PdGa5"}, "name": "PdGa₅ on AlN(0001)", "semiconductor": "AlN", "semiconductor_face": "(0001)", "contact": "PdGa5", "contact_structure": "relaxed from COD 1522867", "contact_space_group": "I4/mcm", "spin": "none, so any magnetic order is left out", "terminating_element": null, "segregated_element": null, "method": "Periodic cells of alternating semiconductor and contact, each with two interfaces and its own orientation of the contact, which takes the strain. The learned potential PET-MAD chose each cell's endings and arrangement. Our DFT code then relaxed all but the semiconductor's middle in r²SCAN (PAW, 480 eV). A barrier joins r²SCAN's Fermi level to the bulk's HSE06 band edges through the electrostatic potential in that middle, with spin–orbit coupling in the valence edge. It is the named face's, and the interface energy is the mean of that face's and the opposite one's. The interface energy is against the bulk semiconductor and the strained contact, whose strain energy is the learned potential's, at the chemical potentials given, which are in the middle of any range that is left free, and against the pure element for any added atoms. That with no reservoir has each cell at the potentials that favour it least, of those that the two crystals allow. A relaxation has settled once its forces are under 0.12 eV/Å and the next step promises under 0.03 eV, or once they are under 0.35 eV/Å and two steps have gained under 0.03 eV.", "check_against_measurements": {"summary": "This method failed its comparison with measurements on such contacts. Against published electron barriers of 13 contacts on GaN and AlN, it was 1.16 eV off (root mean square), though studies of n-type and p-type layers differ by more than that among themselves. Within one study, the difference between two contacts was 1.00 eV off, which is worse than the 0.42 eV of predicting none. AlGaN₂, BN, most compounds and interface energies are unchecked. That comparison came before the search was made to favour stoichiometric faces, and a rerun of most of its cases was still worse than predicting none. The calculated gaps of GaN and AlN are 3.15 and 5.61 eV, against a measured 3.43 (Liu et al., MRS Proceedings) and 6.02 (Physical Review B 82, 075208, 2010). So these values are this method's, and aren't known to be a real contact's.", "properties": {}}, "notes": ["with one cell, the barrier is that of the arrangement found, and another search could give a different one", "on this polar face the barrier is rough, as the potential's slope in the semiconductor's middle is followed in a straight line to the face", "every interface is clean and at 0 K; the search lets the outer 3 to 4 Å of each crystal mix, which for a reactive metal can take up most or all of the contact, as that may be only 11 Å thick", "the search is short and can miss the lowest arrangement, and the barriers have no image lowering or band bending", "the k-mesh is shifted to leave out the zone's centre, so states at a band's very edge aren't sampled; a negative barrier means that the Fermi level lies in the band, and its size is rough", "VASP supplied the band edges' small steps from the k-mesh to the true extrema, and the spin–orbit shift", "in choosing the cells, any more or less N than a stoichiometric face has was priced at whichever end of the semiconductor's range of chemical potentials favours it least", "the search could add or remove outer atoms, so the element that meets the contact needn't be the one that usually ends this face"], "electron_barrier_eV": 2.57, "hole_barrier_eV": 3.04, "hse06_band_gap_eV": 5.61, "interface_energy_J_per_m2": 1.55, "interface_energy_with_no_reservoir_J_per_m2": 1.69, "values_are": "means over the cells", "cells_without_a_result": 0, "barrier_standard_error_eV": 0.27, "barrier_standard_error_is": "from the 0.27 eV by which such a contact's cells usually scatter", "chemical_potentials_against_the_elements_eV": {"Al": -1.63, "N": -1.63, "Pd": -0.66, "Ga": -0.13}, "cells": [{"contact_face": "(103)", "contact_strains_percent": [-0.9, -3.5], "area_angstrom2": 66.8, "formula": "Al72Ga46N72Pd11", "electron_barrier_eV": 2.57, "hole_barrier_eV": 3.04, "interface_energy_J_per_m2": 1.55, "rough_electron_barrier_at_the_opposite_face_eV": 3.01, "k_mesh": [4, 4, 1], "largest_force_eV_per_angstrom": 0.115, "relaxation_settled": true, "thickest_mixed_layer_angstrom": 0.0, "contact_atoms": 57, "contact_atoms_over_3.6_angstrom_from_the_semiconductors": 40, "structure_from_the_learned_potential": {"lattice_angstrom": [[-6.212, 0.0, 0.0], [3.106, -10.759, 0.0], [2.585, -3.338, 37.363]], "species": ["Ga", "Pd", "Ga", "Ga", "Ga", "Ga", "Ga", "Pd", "Pd", "Ga", "Ga", "Ga", "Ga", "Ga", "Ga", "Ga", "N", "N", "N", "N", "N", "N", "N", "N", "Al", "Al", "Al", "Al", "Al", "Al", "Al", "Al", "N", "N", "N", "N", "N", "N", "N", "N", "Al", "Al", "Al", "Al", "Al", "Al", "Al", "Al", "N", "N", "N", "N", "N", "N", "N", "N", "Al", "Al", "Al", "Al", "Al", "Al", "Al", "Al", "N", "N", "N", "N", "N", "N", "N", "N", "Al", "Al", "Al", "Al", "Al", "Al", "Al", "Al", "N", "N", "N", "N", "N", "N", "N", "N", "Al", "Al", "Al", "Al", "Al", "Al", "Al", "Al", "N", "N", "N", "N", "N", "N", "N", "N", "Al", "Al", "Al", "Al", "Al", "Al", "Al", "Al", "N", "N", "N", "N", "N", "N", "N", "N", "Al", "Al", "Al", "Al", "Al", "Al", "Al", "Al", "N", "N", "N", "N", "N", "N", "N", "N", "Al", "Al", "Al", "Al", "Al", "Al", "Al", "Al", "N", "N", "N", "N", "N", "N", "N", "N", "Al", "Al", "Al", "Al", "Al", "Al", "Al", "Al", "Pd", "Pd", "Ga", "Ga", "Ga", "Ga", "Ga", "Pd", "Ga", "Ga", "Ga", "Pd", "Ga", "Ga", "Ga", "Ga", "Ga", "Ga", "Pd", "Ga", "Ga", "Ga", "Ga", "Ga", "Pd", "Ga", "Ga", "Ga", "Ga", "Ga", "Pd", "Ga", "Ga", "Ga", "Ga", "Ga", "Pd", "Ga", "Ga", "Ga", "Ga"], "cartesian_positions_angstrom": [[-0.762, -7.922, -15.234], [0.047, -10.558, -15.114], [-4.174, -2.124, -14.684], [-0.174, -4.015, -14.391], [-1.255, -1.374, -14.254], [0.992, -6.415, -14.353], [-1.922, -9.838, -13.779], [-2.997, -7.499, -13.732], [0.013, -5.237, -12.315], [-4.484, -3.175, -12.305], [0.154, -10.307, -12.309], [-1.659, -3.088, -12.249], [-2.991, -5.428, -12.194], [2.674, -10.627, -12.201], [1.428, -8.032, -12.113], [-1.155, -7.729, -12.102], [-4.648, -2.713, -10.354], [-0.023, -10.739, -10.339], [-1.562, -2.707, -10.301], [3.069, -10.757, -10.3], [-3.098, -5.409, -10.207], [-1.529, -8.054, -10.198], [-0.001, -5.387, -10.159], [1.569, -8.063, -10.168], [-4.67, -0.91, -9.774], [0.005, -3.594, -9.692], [-1.592, -0.913, -9.706], [-3.11, -3.602, -9.661], [-3.083, -8.958, -9.65], [1.547, -6.263, -9.619], [0.005, -8.971, -9.614], [-1.539, -6.263, -9.594], [-4.663, -0.902, -7.851], [-1.566, -0.901, -7.815], [0.001, -3.57, -7.788], [-3.109, -3.583, -7.781], [-3.095, -8.976, -7.769], [1.558, -6.276, -7.733], [0.003, -8.978, -7.746], [-1.554, -6.276, -7.719], [-0.001, -0.014, -7.196], [-4.662, -2.68, -7.185], [-1.553, -2.688, -7.179], [-3.117, -0.016, -7.181], [0.005, -5.367, -7.161], [1.561, -8.074, -7.157], [-3.107, -5.375, -7.146], [-1.55, -8.074, -7.147], [-1.552, -8.074, -5.263], [-3.106, -5.374, -5.261], [-4.659, -2.685, -5.288], [1.555, -8.075, -5.268], [0.002, -5.373, -5.268], [-1.554, -2.688, -5.285], [-3.11, -0.01, -5.287], [-0.001, -0.009, -5.296], [-3.105, -8.973, -4.676], [1.552, -6.277, -4.675], [0.0, -3.583, -4.678], [0.001, -8.972, -4.676], [-1.551, -6.275, -4.675], [-3.107, -3.582, -4.676], [-4.662, -0.898, -4.677], [-1.554, -0.899, -4.681], [-3.106, -8.966, -2.781], [1.553, -6.276, -2.781], [0.0, -3.586, -2.781], [0.0, -8.966, -2.781], [-1.553, -6.276, -2.781], [-3.106, -3.586, -2.781], [-4.659, -0.897, -2.781], [-1.553, -0.897, -2.781], [-1.553, -8.069, -2.193], [-3.106, -5.38, -2.193], [-4.659, -2.69, -2.193], [1.553, -8.069, -2.193], [0.0, -5.38, -2.193], [-1.553, -2.69, -2.193], [-3.106, 0.0, -2.193], [0.0, 0.0, -2.193], [-1.553, -8.069, -0.294], [-3.106, -5.38, -0.294], [-4.659, -2.69, -0.294], [1.553, -8.069, -0.294], [0.0, -5.38, -0.294], [-1.553, -2.69, -0.294], [-3.106, 0.0, -0.294], [0.0, 0.0, -0.294], [-3.106, -8.966, 0.294], [1.553, -6.276, 0.294], [0.0, -3.586, 0.294], [0.0, -8.966, 0.294], [-1.553, -6.276, 0.294], [-3.106, -3.586, 0.294], [-4.659, -0.897, 0.294], [-1.553, -0.897, 0.294], [-3.106, -8.966, 2.193], [1.553, -6.276, 2.193], [0.0, -3.586, 2.193], [0.0, -8.966, 2.193], [-1.553, -6.276, 2.193], [-3.106, -3.586, 2.193], [-4.659, -0.897, 2.193], [-1.553, -0.897, 2.193], [-1.553, -8.069, 2.781], [-3.106, -5.38, 2.781], [-4.659, -2.69, 2.781], [1.553, -8.069, 2.781], [0.0, -5.38, 2.781], [-1.553, -2.69, 2.781], [-3.106, 0.0, 2.781], [0.0, 0.0, 2.781], [-1.555, -8.074, 4.691], [-3.107, -5.381, 4.683], [-4.659, -2.684, 4.686], [1.557, -8.076, 4.696], [0.001, -5.387, 4.692], [-1.554, -2.682, 4.688], [-3.107, 0.006, 4.7], [0.001, 0.002, 4.688], [-3.102, -8.971, 5.28], [1.559, -6.284, 5.26], [-0.001, -3.586, 5.241], [-0.002, -8.958, 5.276], [-1.56, -6.284, 5.258], [-3.107, -3.587, 5.246], [-4.663, -0.891, 5.265], [-1.549, -0.885, 5.264], [-0.002, -3.59, 7.145], [-3.105, -3.585, 7.153], [-1.567, -6.284, 7.17], [-1.547, -0.876, 7.188], [1.568, -6.289, 7.178], [-4.665, -0.891, 7.187], [-0.002, -8.945, 7.203], [-3.097, -8.978, 7.208], [-0.002, -5.394, 7.679], [-1.553, -2.683, 7.691], [-0.006, -10.744, 7.728], [-4.662, -2.697, 7.702], [-3.104, -5.368, 7.734], [1.57, -8.078, 7.765], [-1.564, -8.059, 7.786], [-6.206, -0.001, 7.798], [-0.0, -5.409, 9.572], [-1.542, -2.678, 9.604], [-0.02, -10.728, 9.65], [-4.676, -2.722, 9.618], [-3.115, -5.341, 9.679], [1.589, -8.084, 9.71], [-1.573, -8.035, 9.734], [-6.2, -0.03, 9.79], [-0.033, -3.641, 10.152], [1.549, -6.271, 10.174], [0.005, -8.932, 10.241], [-4.61, -0.957, 10.255], [-1.606, -0.914, 10.243], [-1.545, -6.207, 10.28], [-3.078, -3.543, 10.253], [-3.095, -8.975, 10.424], [-2.998, -1.934, 12.376], [-1.162, -4.462, 12.474], [1.128, -10.392, 12.762], [-5.105, -3.246, 12.603], [0.938, -6.125, 12.754], [-0.585, -8.451, 12.853], [-2.63, -6.498, 12.926], [-3.017, -9.025, 13.149], [-0.853, -2.037, 13.639], [-4.815, -0.463, 13.288], [-3.1, -4.061, 14.078], [-0.458, -6.57, 14.787], [0.957, -8.774, 14.971], [0.462, -4.163, 15.012], [-2.654, -7.852, 15.442], [2.916, -10.625, 15.318], [-1.533, -2.37, 16.041], [-4.376, -6.21, 16.282], [-3.64, -3.697, 16.509], [-4.344, -1.209, 16.272], [-1.472, -5.059, 16.836], [-0.491, -7.506, 17.089], [0.48, -10.209, 17.147], [0.358, -3.338, 17.772], [-0.434, -0.778, 17.743], [-2.648, -9.101, 17.812], [-2.773, -2.114, 18.518], [-3.64, -4.761, 18.736], [1.737, -7.379, 18.796], [-4.507, -0.419, 19.29], [-0.48, -8.701, 19.237], [-1.444, -6.198, 19.383], [1.716, -10.059, 19.699], [-0.538, -1.99, 19.989], [0.341, -4.565, 20.282], [-2.665, -8.372, 20.65], [-3.653, -5.909, 20.961], [-2.807, -3.415, 21.045], [0.187, -7.063, 21.395], [-0.304, -9.614, 21.54], [-4.596, -1.612, 21.769]]}, "structure_relaxed_in_r2scan": {"lattice_angstrom": [[-6.212, 0.0, 0.0], [3.106, -10.759, 0.0], [2.69, -3.355, 37.335]], "species": ["Ga", "Pd", "Ga", "Ga", "Ga", "Ga", "Ga", "Pd", "Pd", "Ga", "Ga", "Ga", "Ga", "Ga", "Ga", "Ga", "N", "N", "N", "N", "N", "N", "N", "N", "Al", "Al", "Al", "Al", "Al", "Al", "Al", "Al", "N", "N", "N", "N", "N", "N", "N", "N", "Al", "Al", "Al", "Al", "Al", "Al", "Al", "Al", "N", "N", "N", "N", "N", "N", "N", "N", "Al", "Al", "Al", "Al", "Al", "Al", "Al", "Al", "N", "N", "N", "N", "N", "N", "N", "N", "Al", "Al", "Al", "Al", "Al", "Al", "Al", "Al", "N", "N", "N", "N", "N", "N", "N", "N", "Al", "Al", "Al", "Al", "Al", "Al", "Al", "Al", "N", "N", "N", "N", "N", "N", "N", "N", "Al", "Al", "Al", "Al", "Al", "Al", "Al", "Al", "N", "N", "N", "N", "N", "N", "N", "N", "Al", "Al", "Al", "Al", "Al", "Al", "Al", "Al", "N", "N", "N", "N", "N", "N", "N", "N", "Al", "Al", "Al", "Al", "Al", "Al", "Al", "Al", "N", "N", "N", "N", "N", "N", "N", "N", "Al", "Al", "Al", "Al", "Al", "Al", "Al", "Al", "Pd", "Pd", "Ga", "Ga", "Ga", "Ga", "Ga", "Pd", "Ga", "Ga", "Ga", "Pd", "Ga", "Ga", "Ga", "Ga", "Ga", "Ga", "Pd", "Ga", "Ga", "Ga", "Ga", "Ga", "Pd", "Ga", "Ga", "Ga", "Ga", "Ga", "Pd", "Ga", "Ga", "Ga", "Ga", "Ga", "Pd", "Ga", "Ga", "Ga", "Ga"], "cartesian_positions_angstrom": [[-0.819, -7.836, -15.189], [0.046, -10.576, -15.129], [-4.046, -2.187, -14.692], [-0.036, -3.76, -14.157], [-1.257, -1.301, -14.186], [0.975, -6.372, -14.291], [-1.824, -9.822, -13.692], [-3.027, -7.552, -13.711], [-0.001, -5.273, -12.262], [-4.423, -3.237, -12.271], [0.179, -10.326, -12.296], [-1.741, -3.083, -12.256], [-2.923, -5.48, -12.17], [2.693, -10.538, -12.199], [1.382, -8.019, -12.103], [-1.161, -7.694, -12.085], [-4.645, -2.717, -10.328], [-0.015, -10.735, -10.314], [-1.561, -2.704, -10.292], [3.074, -10.743, -10.285], [-3.092, -5.413, -10.171], [-1.531, -8.044, -10.166], [-0.001, -5.383, -10.085], [1.562, -8.05, -10.144], [-4.668, -0.906, -9.786], [0.003, -3.588, -9.695], [-1.583, -0.909, -9.718], [-3.105, -3.605, -9.658], [-3.086, -8.946, -9.653], [1.551, -6.259, -9.606], [0.003, -8.964, -9.617], [-1.539, -6.264, -9.574], [-4.662, -0.901, -7.837], [-1.563, -0.9, -7.804], [0.001, -3.563, -7.767], [-3.107, -3.583, -7.761], [-3.097, -8.975, -7.751], [1.561, -6.276, -7.703], [0.004, -8.978, -7.731], [-1.555, -6.277, -7.686], [-0.0, -0.013, -7.204], [-4.661, -2.677, -7.19], [-1.552, -2.684, -7.182], [-3.116, -0.016, -7.191], [0.006, -5.363, -7.169], [1.561, -8.074, -7.16], [-3.106, -5.374, -7.144], [-1.55, -8.076, -7.149], [-1.552, -8.074, -5.253], [-3.106, -5.37, -5.249], [-4.658, -2.682, -5.28], [1.556, -8.074, -5.258], [0.002, -5.37, -5.261], [-1.554, -2.686, -5.277], [-3.109, -0.009, -5.282], [-0.0, -0.008, -5.289], [-3.105, -8.973, -4.683], [1.552, -6.274, -4.683], [0.001, -3.582, -4.686], [0.002, -8.972, -4.684], [-1.55, -6.273, -4.684], [-3.107, -3.58, -4.683], [-4.661, -0.898, -4.685], [-1.554, -0.898, -4.688], [-3.106, -8.966, -2.781], [1.553, -6.276, -2.781], [0.0, -3.586, -2.781], [0.0, -8.966, -2.781], [-1.553, -6.276, -2.781], [-3.106, -3.586, -2.781], [-4.659, -0.897, -2.781], [-1.553, -0.897, -2.781], [-1.553, -8.069, -2.193], [-3.106, -5.38, -2.193], [-4.659, -2.69, -2.193], [1.553, -8.069, -2.193], [0.0, -5.38, -2.193], [-1.553, -2.69, -2.193], [-3.106, 0.0, -2.193], [0.0, 0.0, -2.193], [-1.553, -8.069, -0.294], [-3.106, -5.38, -0.294], [-4.659, -2.69, -0.294], [1.553, -8.069, -0.294], [0.0, -5.38, -0.294], [-1.553, -2.69, -0.294], [-3.106, 0.0, -0.294], [0.0, 0.0, -0.294], [-3.106, -8.966, 0.294], [1.553, -6.276, 0.294], [0.0, -3.586, 0.294], [0.0, -8.966, 0.294], [-1.553, -6.276, 0.294], [-3.106, -3.586, 0.294], [-4.659, -0.897, 0.294], [-1.553, -0.897, 0.294], [-3.106, -8.966, 2.193], [1.553, -6.276, 2.193], [0.0, -3.586, 2.193], [0.0, -8.966, 2.193], [-1.553, -6.276, 2.193], [-3.106, -3.586, 2.193], [-4.659, -0.897, 2.193], [-1.553, -0.897, 2.193], [-1.553, -8.069, 2.781], [-3.106, -5.38, 2.781], [-4.659, -2.69, 2.781], [1.553, -8.069, 2.781], [0.0, -5.38, 2.781], [-1.553, -2.69, 2.781], [-3.106, 0.0, 2.781], [0.0, 0.0, 2.781], [-1.567, -8.071, 4.682], [-3.12, -5.378, 4.677], [-4.673, -2.684, 4.678], [1.544, -8.072, 4.684], [-0.013, -5.385, 4.683], [-1.567, -2.684, 4.68], [-3.12, 0.006, 4.687], [-0.012, 0.003, 4.679], [-3.117, -8.969, 5.284], [1.544, -6.282, 5.272], [-0.015, -3.588, 5.255], [-0.013, -8.957, 5.282], [-1.574, -6.281, 5.27], [-3.122, -3.586, 5.26], [-4.677, -0.89, 5.272], [-1.564, -0.887, 5.272], [-0.03, -3.595, 7.146], [-3.136, -3.583, 7.154], [-1.595, -6.281, 7.168], [-1.577, -0.882, 7.174], [1.538, -6.286, 7.174], [-4.691, -0.89, 7.176], [-0.024, -8.947, 7.188], [-3.124, -8.976, 7.189], [-0.032, -5.396, 7.724], [-1.58, -2.685, 7.721], [-0.032, -10.743, 7.751], [-4.694, -2.693, 7.733], [-3.135, -5.365, 7.77], [1.545, -8.076, 7.791], [-1.589, -8.063, 7.8], [-6.238, 0.002, 7.806], [-0.04, -5.415, 9.605], [-1.576, -2.683, 9.607], [-0.051, -10.725, 9.649], [-4.721, -2.698, 9.627], [-3.156, -5.333, 9.681], [1.557, -8.079, 9.704], [-1.606, -8.051, 9.708], [-6.248, -0.021, 9.739], [-0.067, -3.636, 10.202], [1.516, -6.273, 10.236], [-0.028, -8.93, 10.273], [-4.663, -0.922, 10.259], [-1.634, -0.912, 10.265], [-1.602, -6.229, 10.315], [-3.129, -3.53, 10.292], [-3.127, -8.982, 10.437], [-2.811, -2.009, 12.427], [-0.922, -4.449, 12.559], [1.172, -10.431, 12.774], [-4.914, -3.255, 12.604], [1.161, -6.1, 12.815], [-0.502, -8.436, 12.804], [-2.455, -6.512, 12.833], [-2.969, -9.039, 13.106], [-0.636, -1.976, 13.637], [-4.697, -0.421, 13.069], [-2.936, -4.172, 14.084], [-0.347, -6.506, 14.754], [1.127, -8.694, 14.876], [0.581, -4.105, 15.044], [-2.531, -7.779, 15.365], [3.194, -10.561, 15.326], [-1.469, -2.322, 15.984], [-4.286, -6.22, 16.355], [-3.528, -3.697, 16.527], [-4.186, -1.175, 16.399], [-1.368, -5.072, 16.813], [-0.37, -7.56, 17.018], [0.617, -10.142, 17.043], [0.452, -3.289, 17.742], [-0.383, -0.762, 17.738], [-2.596, -9.062, 17.766], [-2.641, -2.122, 18.598], [-3.496, -4.727, 18.778], [1.81, -7.397, 18.797], [-4.413, -0.422, 19.216], [-0.431, -8.72, 19.196], [-1.329, -6.233, 19.348], [1.774, -10.035, 19.69], [-0.387, -1.912, 20.02], [0.423, -4.565, 20.216], [-2.636, -8.401, 20.666], [-3.551, -5.945, 20.965], [-2.694, -3.452, 21.121], [0.295, -7.136, 21.371], [-0.363, -9.722, 21.476], [-4.478, -1.664, 21.749]]}}], "notes_on_the_results": {"notes": ["the search could add or remove atoms at the chemical potentials given, as if from a reservoir, and the interface energy includes what that gained; had the two crystals been their only source, with pure elements left over, the same cells would give 1.69 J/m², or less if those elements reacted in turn"]}, "run_times": ["structure search with the learned potential PET-MAD (201 atoms): 716 s on 16 vCPUs (Intel Xeon).", "r²SCAN relaxation in our DFT code (201 atoms): 560 s on 16 vCPUs (Intel Xeon).", "r²SCAN single point in our DFT code (201 atoms): 956 s on 16 vCPUs (AMD EPYC)."]}